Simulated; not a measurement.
{"formula": "Sc4GeAsSe2", "space_group": "P2/m", "property": "Bader charges", "method": {"name": "r²SCAN, with Bader's analysis of the density", "program": "our DFT code", "known_error": "In our tests on over 100 crystals, our DFT code's and VASP's mean charges of an element differed by 0.01 e in the median, and by about 0.3 e at most, in perchlorates, where our DFT code's match a calculation with all the electrons."}, "notes": ["A Bader charge is not an oxidation state: in a salt it's usually smaller, and in an alloy it also counts how the atoms share the space.", "Our own script averages the atoms' charges, and gives any maximum of the density on a bond between two like atoms of a non-metal or metalloid to those atoms.", "Electrons between the atoms, as in an electride, count as an atom's unless the density has a maximum there."], "structure": {"cell": {"a": 6.704, "b": 3.875, "c": 6.75, "beta": 109.31}, "sites": [["Sc", "2m", 0.2519, 0, 0.7647], ["Sc", "2n", 0.2428, 0.5, 0.2362], ["Ge", "1a", 0, 0, 0], ["As", "1e", 0.5, 0.5, 0], ["Se", "1f", 0, 0.5, 0.5], ["Se", "1g", 0.5, 0, 0.5]], "relaxed_in": "r²SCAN", "starting_structure": "a calculated one from the Alexandria database"}, "values": {"mean_charges_e": {"Sc": 1.64, "Ge": -1.9, "As": -1.79, "Se": -1.43}, "mean_basin_volumes_Å3": {"Sc": 11.3, "Ge": 30.2, "As": 30.0, "Se": 30.0}}, "ground_state": {"method": "r²SCAN", "program": "our DFT code", "energy_above_hull_meV_per_atom": 0, "magnetic_order": "none"}, "run_times": {"this_property": ["Our DFT code, r²SCAN single point with Bader charges (8 atoms, 560 k-points): 13 s on 16 vCPUs (AMD EPYC)."]}}